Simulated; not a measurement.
{"formula": "TeSe2O6", "space_group": "R3", "property": "effective masses", "method": {"name": "r²SCAN+rVV10 without spin–orbit coupling or phonons, as the bare bands' conductivity masses, averaged over each edge's carriers at 300 K", "program": "The DFT code and BoltzTraP2 26.3.1", "known_error": "In our tests against HSE06 with spin–orbit coupling, r²SCAN's mean masses were 8% off for the electrons of 12 semiconductors and 13% off for the holes of nine, which were mostly too light."}, "notes": ["A carrier's mass is the harmonic mean over directions.", "The distance to the next band is the least at one k-point, among the states within 0.1 eV of the edge.", "Spin–orbit coupling on its heavy atoms can change the masses markedly.", "Coordinates of k are in the reciprocal axes of the conventional cell.", "The remaining notes are on the crystal's structure and ground state.", "The gap in r²SCAN+rVV10 is typically 20 to 30% too narrow, by our tests.", "With spin–orbit coupling a gap in r²SCAN+rVV10 is usually too narrow, so it needn't be nearer the real one than the gap without."], "structure": {"cell": {"a": 5.047, "c": 18.81}, "sites": [["Te", "3a", 0, 0, 0], ["Se", "3a", 0, 0, 0.2242], ["Se", "3a", 0, 0, 0.4431], ["O", "9b", 0.0334, 0.6808, 0.9293], ["O", "9b", 0.0342, 0.3524, 0.0712]], "relaxed_in": "r²SCAN+rVV10", "starting_structure": "a calculated one from the Alexandria database"}, "values": {"electron_mass_mₑ": 0.66, "electron_masses_by_direction_mₑ": {"in the ab plane": 0.54, "along c": 1.2}, "electron_density_of_states_mass_mₑ": 1.0, "effective_density_of_conduction_states_at_300_K_per_cm3": 2.5e+19, "conduction_bottom_at": "near k = (0, 0, 0.27)", "distance_to_the_next_conduction_band_eV": 0.0, "hole_mass_mₑ": 0.59, "hole_masses_by_direction_mₑ": {"in the ab plane": 0.44, "along c": 1.6}, "hole_density_of_states_mass_mₑ": 0.65, "effective_density_of_valence_states_at_300_K_per_cm3": 1.3e+19, "valence_top_at": "Γ", "distance_to_the_next_valence_band_eV": 1.97}, "ground_state": {"method": "r²SCAN+rVV10", "program": "dft", "energy_above_hull_meV_per_atom": 113, "magnetic_order": "none"}, "notes_on_the_results": {"notes": ["The remaining notes are on the crystal's structure and ground state.", "Another structure of this formula, one from OQMD in space group P2_1/c, whose strongest bonds, judged by their lengths, form a three-dimensional network, lies 34 meV per atom below the crystal."]}, "run_times": {"this_property": ["r²SCAN+rVV10 single point with band energies, 4 runs (9 atoms, 81 k-points): from 8 s (bands at 3 k-points) to 24 s (bands at 96 k-points) on 4 vCPUs (AMD EPYC), summing to 55 s.", "r²SCAN+rVV10 single point with band energies, 3 runs (9 atoms, 81 k-points): from 8 s (bands at 113 k-points) to 15 s (bands at 320 k-points) on 16 vCPUs (AMD EPYC), summing to 37 s.", "BoltzTraP2, band interpolation and Boltzmann transport (9 atoms, 3 bands, 266 irreducible k-points): 33 s on 4 vCPUs (AMD EPYC).", "Together these used 16 vCPU-minutes."]}}